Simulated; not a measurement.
{"formula": "Tl2Ag2GeTe4", "space_group": "Fmm2", "property": "spin–orbit splittings at the band edges", "method": {"name": "r²SCAN with spin–orbit coupling", "program": "dft", "known_error": "In our tests on 11 semiconductors with no atom heavier than tellurium, r²SCAN's split-off energies were typically 5% under the measured ones (in Carrier and Wei, arXiv:cond-mat/0403409), while its gaps are usually too narrow, and its spin splittings have had only one test against measurement (Sakano et al., arXiv:1205.3005)."}, "notes": ["The bands, and so the gap, were made self-consistent with spin–orbit coupling, with no atom moved.", "Coordinates of k are in the reciprocal axes of the conventional cell.", "The remaining notes are on the crystal's structure and ground state.", "r²SCAN+rVV10 puts Cu's and Ag's filled d levels too high, so such a compound's gap is typically 0.6 to 1.1 eV too narrow, and can close."], "caution": "Some of these results are doubtful; see the notes after them.", "structure": {"cell": {"a": 11.772, "b": 12.237, "c": 7.399}, "sites": [["Tl", "8b", 0.25, 0.25, 0], ["Ag", "8c", 0, 0.1161, 0.097], ["Ge", "4a", 0, 0, 0.5175], ["Te", "8c", 0, 0.1677, 0.7352], ["Te", "8d", 0.1749, 0, 0.2983]], "relaxed_in": "r²SCAN+rVV10", "starting_structure": "a calculated one, made by putting other elements into a structure from the Materials Project or the Crystallography Open Database and relaxing it with the learned potential PET-OMat"}, "values": {"r²SCAN_gap_without_the_coupling_eV": 0.32, "r²SCAN_gap_with_the_coupling_eV": 0.24, "valence_top_at": "near k = (0.96, 1, 0)", "conduction_bottom_at": "near k = (0.97, 0.01, 0.23)", "valence_spin_splitting_meV": 9, "valence_spin_splitting_coefficient_α_eV_Å": 0.2, "conduction_spin_splitting_meV": 15}, "ground_state": {"method": "r²SCAN+rVV10", "program": "dft", "energy_above_hull_meV_per_atom": 0, "magnetic_order": "none"}, "notes_on_the_results": {"notes": ["r²SCAN's gap with the coupling, 0.24 eV, is well under HSE06's with spin–orbit coupling, 0.57, which can make the spin splittings many times too large.", "Without the coupling, neither edge is a threefold level that lies clear of the other bands, so no split-off energy is given.", "Spins at the valence edge: the band's two branches lie 8.6 meV apart. The edge lies 0.022 Å⁻¹ from the zone-boundary point k = (1, 1, 0), where time reversal makes them meet, and 1.8 meV higher than the band there. Near that point they part by 2αk, with a linear coefficient α of 0.20 eV Å along [1 0 0], 0.09 along [0 1 0], and next to nothing at right angles to both. The spins mix Rashba's pattern with Dresselhaus's. Their component along any one axis makes up at most 87% of their squared length, with each direction of k weighted by its splitting squared. But the spin–orbit field that splits the branches keeps less to one axis than the spins do, since they follow it more fully along some axes than along others. The field's share, which is the largest α² over the sum of α² along α's three principal axes, is 82%, and counts as the overall share. Rashba's pattern makes up 17% of the spins' squared length, with the same weights.", "Spins at the conduction edge: the band's two branches lie 15 meV apart. The edge lies 0.200 Å⁻¹ from the zone-boundary point k = (1, 0, 0), where time reversal makes them meet, and 476 meV lower than the band there. That is more than the splitting, so the edge has been moved by something else, and no linear coefficient describes it. Close to that point the band's branches part by 2αk, with α of 0.62 eV Å along [0 1 0], 0.24 along [1 0 0], and next to nothing at right angles to both, which doesn't count as the edge's."]}, "run_times": {"this_property": ["r²SCAN single point, 2 runs (9 atoms): 11 s (32 k-points) and 39 s (189 k-points) on 4 vCPUs (Intel Xeon).", "r²SCAN single point with band energies (9 atoms, 105 k-points, bands at 97 k-points): 28 s on 16 vCPUs (Intel Xeon).", "r²SCAN single point with band energies, 2 runs (9 atoms, 105 k-points): 32 s (bands at 17 k-points) and 41 s (bands at 37 k-points) on 4 vCPUs (Intel Xeon).", "r²SCAN+SOC single point with band energies (9 atoms, 4×4×4 k-mesh, with a search for the band edges over many further k-points): 67 s on 16 vCPUs (Intel Xeon).", "Together these used 34 vCPU-minutes."]}}